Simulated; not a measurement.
{"series": "The (101)[010] symmetric tilt boundary in rutile crystals", "what_changes": "the crystal", "about": "These values are gathered from the members' own records, and the series may have further members that aren't given here. A pair of members is compared in the methods that have both. The methods disagree on it if two put it in opposite orders, each by more than any stated margin, and it's otherwise too close to tell if one is within that margin. Signs are counted likewise. A percentage is null where the mean size is within the margin. Agreement between methods doesn't show that they're right.", "quantities": [{"quantity": "the boundary's energy, in J/m²", "methods_and_checks": [{"for": ["IrO2"], "about": "DFT at 0 K in the DFT code, on the lowest form that a search with potentials found, but for any that was set aside. The boundary has the crystal's own composition. The parted faces keep the boundary's repeat, with no larger reconstruction, and may keep part of the boundary. A larger repeat or a further search may find a weaker cut. Our energies of conducting compounds' boundaries have no lab check, as we found no usable measurement."}, {"for": ["SnO2", "TiO2"], "about": "DFT at 0 K in the DFT code, on the lowest form that a search with potentials found, but for any that was set aside. r²SCAN relaxed it, and HSE06 and PBEsol are single points, scaled to their own bulk volumes. The boundary has the crystal's own composition. The parted faces keep the boundary's repeat, with no larger reconstruction, and may keep part of the boundary. A larger repeat or a further search may find a weaker cut. Too few measurements could be compared to pass or fail our energies of oxides' boundaries. The mean error of r²SCAN was 0.83 J/m² for 2 loosely measured polycrystals, MgO and Al₂O₃ (45% of their size). Two or three ordered boundaries stood for each."}], "members": [{"member": "IrO2"}, {"member": "SnO2", "r²SCAN": 0.132, "HSE06": 0.14, "PBEsol": 0.117}, {"member": "TiO2", "note": "In our r²SCAN runs a stack of (101) twins, which is the α-PbO₂ structure, lies below rutile, so a boundary can gain by growing it. Wider candidates, which are slabs of another structure, were set aside, though one fell below the perfect crystal.", "r²SCAN": 0.039, "HSE06": 0.058, "PBEsol": 0.028}]}, {"quantity": "the work of separation, in J/m²", "methods_and_checks": [{"for": ["IrO2"], "about": "DFT at 0 K in the DFT code, on the lowest form that a search with potentials found, but for any that was set aside. The boundary has the crystal's own composition. The parted faces keep the boundary's repeat, with no larger reconstruction, and may keep part of the boundary. A larger repeat or a further search may find a weaker cut. Our energies of conducting compounds' boundaries have no lab check, as we found no usable measurement."}, {"for": ["SnO2", "TiO2"], "about": "DFT at 0 K in the DFT code, on the lowest form that a search with potentials found, but for any that was set aside. r²SCAN relaxed it, and HSE06 and PBEsol are single points, scaled to their own bulk volumes. The boundary has the crystal's own composition. The parted faces keep the boundary's repeat, with no larger reconstruction, and may keep part of the boundary. A larger repeat or a further search may find a weaker cut. Too few measurements could be compared to pass or fail our energies of oxides' boundaries. The mean error of r²SCAN was 0.83 J/m² for 2 loosely measured polycrystals, MgO and Al₂O₃ (45% of their size). Two or three ordered boundaries stood for each."}], "members": [{"member": "IrO2"}, {"member": "SnO2", "r²SCAN": 3.35, "HSE06": 3.12, "PBEsol": 3.03}, {"member": "TiO2", "note": "In our r²SCAN runs a stack of (101) twins, which is the α-PbO₂ structure, lies below rutile, so a boundary can gain by growing it. Wider candidates, which are slabs of another structure, were set aside, though one fell below the perfect crystal.", "r²SCAN": 2.47, "HSE06": 2.22, "PBEsol": 2.27}]}, {"quantity": "the excess volume, in Å³/Å²", "methods_and_checks": [{"for": ["IrO2"], "about": "DFT at 0 K in the DFT code, on the lowest form that a search with potentials found, but for any that was set aside. The boundary has the crystal's own composition. The parted faces keep the boundary's repeat, with no larger reconstruction, and may keep part of the boundary. A larger repeat or a further search may find a weaker cut. Our energies of conducting compounds' boundaries have no lab check, as we found no usable measurement."}, {"for": ["SnO2", "TiO2"], "about": "DFT at 0 K in the DFT code, on the lowest form that a search with potentials found, but for any that was set aside. r²SCAN relaxed it, and HSE06 and PBEsol are single points, scaled to their own bulk volumes. The boundary has the crystal's own composition. The parted faces keep the boundary's repeat, with no larger reconstruction, and may keep part of the boundary. A larger repeat or a further search may find a weaker cut. Too few measurements could be compared to pass or fail our energies of oxides' boundaries. The mean error of r²SCAN was 0.83 J/m² for 2 loosely measured polycrystals, MgO and Al₂O₃ (45% of their size). Two or three ordered boundaries stood for each."}], "members": [{"member": "IrO2"}, {"member": "SnO2", "r²SCAN": -0.03}, {"member": "TiO2", "note": "In our r²SCAN runs a stack of (101) twins, which is the α-PbO₂ structure, lies below rutile, so a boundary can gain by growing it. Wider candidates, which are slabs of another structure, were set aside, though one fell below the perfect crystal.", "r²SCAN": -0.03}]}]}